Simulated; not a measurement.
{"formula": "WSeS", "space_group": "P-3m1", "property": "surface energy and band edges", "of": {"face": "(0 0 0 1)", "termination": "S, with W at 1.53 Å beneath it as cut"}, "method": {"name": "r²SCAN+rVV10 on a slab, with HSE06 for the band edges that are marked so", "program": "our DFT code", "known_error": "In our tests on ten faces, ionisation energies were on average 0.4 eV off in HSE06 and 0.8 in r²SCAN, and up to 1.1 and 1.7 too low (MgO), and seven faces' affinities 0.3 and 0.4 eV off on average, and up to 0.9 and 1.2; the surface energy is untested."}, "notes": ["Layers, chains or molecules can stay where the learned potential left them, with forces under the limit, so the outer atoms' moves are unsure.", "The cut breaks no bond between nearest neighbours.", "The slab is bare and stoichiometric. A learned potential (PET-OMat) chose its cut and starting positions, from which r²SCAN+rVV10 relaxed it, with its middle held. A reconstruction may have been missed.", "The values leave out spin–orbit coupling."], "caution": "The crystal's structure or ground state is in some doubt; see the notes after the results.", "values": {"surface_energy_J_per_m2": 0.19, "cleavage_energy_meV_per_A2": 24.2, "ionisation_energy_eV": 5.4, "electron_affinity_eV": 4.42, "ionisation_energy_hse06_eV": 5.59, "electron_affinity_hse06_eV": 4.2, "gap_at_face_eV": 0.98, "tensile_surface_stress_averaged_over_directions_N_per_m": 0.0, "outer_atoms_move_out_from_slab_middle_A": {"S": 0.0}}, "structure": {"cell": {"a": 3.234, "c": 12.83}, "sites": [["W", "2d", "1/3", "2/3", 0.2402], ["Se", "2d", "1/3", "2/3", 0.6274], ["S", "2d", "1/3", "2/3", 0.879]], "relaxed_in": "r²SCAN+rVV10", "starting_structure": "a calculated one from the Materials Project", "slab": {"atoms": 12, "thickness_A": 25.7, "surface_cell": {"a": 3.23, "b": 3.23, "gamma": 120.0}}}, "ground_state": {"method": "r²SCAN+rVV10", "program": "our DFT code", "energy_above_hull_meV_per_atom": 11, "magnetic_order": "none"}, "notes_on_the_results": {"notes": ["Another cut of this face gives 0.2 J/m².", "The remaining notes are on the crystal's structure and ground state.", "Only estimates put some other structures of this formula higher, so one may still be lower. They rest on stored DFT results in VASP's r²SCAN+rVV10, shifted by a fit to the scale of our DFT code's r²SCAN+rVV10. Only the shift depends on structures that a learned potential relaxed.", "At its size, the gap in r²SCAN+rVV10 is typically 20 to 40% too narrow, by our tests, and can be under half the real one."]}, "run_times": {"this_property": ["The learned potential PET-OMat, first guess at the structure, which DFT may not use (6 atoms): 11 s on 4 vCPUs (Intel Xeon).", "The learned potential PET-OMat, screening and relaxations of candidate slabs (at most 128 atoms, 13 faces): 99 s on 16 vCPUs (Intel Xeon).", "Our DFT code, r²SCAN+rVV10 relaxation in a fixed cell, 2 runs (6 atoms, 49 k-points, cell with vacuum): 6 s (2 steps) and 7 s (3 steps) on 4 vCPUs (AMD EPYC).", "Our DFT code, r²SCAN+rVV10 relaxation in a fixed cell, 2 runs (12 atoms, 49 k-points, cell with vacuum, 2 steps): 4 to 6 s each on 16 vCPUs (AMD EPYC).", "Our DFT code, r²SCAN+rVV10 single point, 7 runs: from 4 s (6 atoms, 81 k-points, cell with vacuum) to 10 s (12 atoms, 81 k-points, cell with vacuum) on 4 vCPUs (AMD EPYC), summing to 48 s.", "Our DFT code, r²SCAN+rVV10 single point with band energies, 3 runs: from 6 s (6 atoms, 225 k-points, bands at 1 k-point) to 13 s (12 atoms, 81 k-points, bands at 19 k-points, cell with vacuum) on 4 vCPUs (AMD EPYC), summing to 32 s.", "Our DFT code, HSE06 single point with band energies (6 atoms, 225 k-points, bands at 3 k-points): 37 s on 16 vCPUs (AMD EPYC).", "Our DFT code, HSE06 single point, 3 runs (6 atoms): from 7 s (25 k-points, cell with vacuum) to 19 s (225 k-points) on 16 vCPUs (AMD EPYC), summing to 37 s.", "Together these used 56 vCPU-minutes.", "These runs were for 2 cuts of its faces together."]}}